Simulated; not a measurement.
{"film": "amorphous In–Ga–Zn oxide (In:Ga:Zn = 2:3:1)", "defect": "an oxygen vacancy", "method": "Plane-wave PAW DFT in VASP 6.6.1, with the potentials In_d, Ga_d_GW, Zn, O and H, at 450 eV, in a periodic amorphous cell of about 72 metal atoms, made self-consistent at the one k-point (¼, ¼, ¼). Each run begins with a rough one in PBEsol, which in a charged cell gives a BRMIX warning, as it starts from neutral atoms. Every run is a single point at a structure that r²SCAN relaxed in our DFT code, in a cell that a learned potential had quenched. A defect's structure is a minimum from a search about one site. It needn't be the lowest there, nor its charge the stable one. The cell has one defect for about 100 O, and a uniform background cancels any charge. Its O are matched to the perfect film's by the least movement, which also names any vacant site, and a distance from the defect is from the nearest of that site and its H. r²SCAN and LAK are meta-GGAs, and HSE06 is a screened hybrid. A quadrupole coupling, as NMR sees it, is C_Q = eQV_zz/h, where V_zz is the largest principal value in size of the electric field gradient at the nucleus, with the atoms at rest and no spin. η is that tensor's asymmetry, from 0 to 1, and near 1 the sign of C_Q means little. Q is 2.85783 for ²H, −25.58 for ¹⁷O, 772 for ¹¹⁵In, 107 for ⁷¹Ga and 122 for ⁶⁷Zn, in mb (Pyykkö, Mol. Phys. 116, 1328, 2018), the last good to 8%. The cores are frozen, so their polarisation is left out. The atoms described are any H, any hydroxyl's O, the nearest metal to any H on metal and, where electrons are trapped, the nearby metal or pair of metals whose spheres gain most s electrons in r²SCAN. Beside an H, those must also match the metals that hold the electrons in our DFT code. If that leaves no O or no metal, the most changed one is added, which is that within 4 Å whose 1s level the defect moves most, up or down. In, Ga and Zn count as bonded to O within 2.65, 2.35 and 2.5 Å, and to H within 2.45, 2.2 and 2.25, and H to O within 1.3.", "film's_making": "The film is modelled by 8 cubic, periodic and stoichiometric cells of 174 atoms, with no surface and no hydrogen of their own. A learned potential cooled each from a melt, at 10 K/ps from 1,900 to 700 K, at no pressure. r²SCAN relaxed the cells to zero pressure, though a cube keeps a shear stress of about 1 GPa, and aged them: it put a vacancy (neutral, and +2) or a proton at each O, or a hydride beside each metal atom, relaxed, undid that and relaxed again, and kept any form that was over 0.04 eV lower with no O–O or metal–metal bond. A wider search can still find lower ones. A sputtered or ALD film isn't made so, and its structure may differ.", "known_errors": "Against PySCF's r²SCAN with all electrons in 11 small molecules, the gradients at In, Ga and Zn were on average 10 to 12% too small with the usual potentials, and 2 to 4% with semicore ones, which free the next s and p shells. With either they were about 4% too small at O, and 3% too large at H. In four cells of amorphous InGaZnO₄, semicore potentials raised In's by 10%, Ga's by 9% and Zn's by 4%. No value here is corrected for that. In five defects' cells with the usual potentials, a cutoff of 600 eV or four k-points moved an element's in r²SCAN by under 1% on average. No larger cell was tried, and no second code has repeated a film.", "lab_check": "Against seven measured couplings of Zn, Ga and O in crystalline oxides and hydroxides, r²SCAN's median miss was 20%, which misses our bar of 15%, LAK's 20% and HSE06's 18%. r²SCAN's were 20 to 26% too small at three Ga, 43% at the one Zn, and up to 17% too large at three O. With semicore potentials, which we tried afterwards, its median miss was 18%. We found none at In or H, or in a film.", "series": "Quadrupole couplings: oxygen vacancies in amorphous In–Ga–Zn oxide (In:Ga:Zn = 2:3:1)", "cell": {"name": "cell 6, site 72", "atoms_with_no_defect": "In24 Ga36 Zn12 O102", "side_Å": 13.13, "film's_density_g/cm³": 5.81}, "charge": "+2", "metals_about_the_vacant_site_in_the_perfect_film": "InGa2", "atoms_within_4_Å_of_the_defect_or_described_below,_by_their_numbers_in_this_cell,_xyz_in_Å": "the vacant site: 0.00 0.00 0.00; O 78: 1.10 0.53 -1.53; In 16: 1.83 -0.74 0.05; O 85: 0.34 -1.38 1.55; Ga 46: -0.55 0.99 -2.02; Ga 54: -1.50 -1.62 1.22; O 116: -1.09 2.30 -0.85; O 149: -1.97 -0.09 -2.48; O 114: -2.42 -2.14 -0.23; O 140: 3.28 0.86 0.20; O 142: -2.67 -0.47 2.09; O 151: 2.56 -1.60 -1.68; Ga 47: -3.17 -0.82 -1.28; O 166: 1.51 3.22 -0.58; O 143: -3.59 0.81 -0.48; Ga 42: 0.72 -0.65 3.62; O 159: 2.42 -0.14 2.88; O 147: 0.16 1.18 3.63; In 15: 2.67 2.07 -1.81; O 137: 3.08 -2.36 0.66; Zn 60: 0.54 -3.41 2.00", "about_this_form": ["The film doesn't go back once this defect is undone, so its changes include a lasting rearrangement."], "nuclei": [{"nucleus": "¹⁷O of atom 85", "is": "the most changed O within 4 Å", "neighbours_(and_how_many_O_each_metal_has)": "Ga at 1.88 Å (4 O), Zn at 2.09 Å (4 O), In at 2.21 Å (5 O), Ga at 2.23 Å (5 O)", "from_the_defect_Å": 2.1, "in_the_perfect_film": "Zn at 1.92 Å (4 O), Ga at 1.92 Å (4 O), Ga at 1.97 Å (5 O), In at 2.28 Å (6 O)", "moved_from_there_Å": 0.49, "in_the_perfect_film_in_r²SCAN": {"C_Q_MHz": 2.61, "η": 0.19}, "C_Q_MHz": {"r²SCAN": 2.2, "LAK": 2.03, "HSE06": 2.34}, "η": {"r²SCAN": 0.28, "LAK": 0.38, "HSE06": 0.22}}, {"nucleus": "⁶⁷Zn of atom 60", "is": "the most changed metal within 4 Å", "neighbours": "O at 1.96, 2.03, 2.03 and 2.09 Å; nearest metal Zn at 2.71 Å", "from_the_defect_Å": 3.99, "in_the_perfect_film": "O at 1.92, 1.96, 1.96 and 2.01 Å; nearest metal Zn at 2.72 Å", "moved_from_there_Å": 0.26, "in_the_perfect_film_in_r²SCAN": {"C_Q_MHz": -17.9, "η": 0.75}, "C_Q_MHz": {"r²SCAN": -17.3, "LAK": -17.6, "HSE06": -18.1}, "η": {"r²SCAN": 0.57, "LAK": 0.58, "HSE06": 0.56}}], "other_atoms_within_4_Å": {"columns": "the atom (and its neighbours), its distance from the defect in Å, C_Q in MHz in the perfect film in r²SCAN, the same here in r²SCAN, LAK and HSE06, and η here in r²SCAN", "rows": ["O 78 (In2Ga, was In2Ga2) 1.95 -3.53 6.12 5.80 6.31 0.23", "In 16 (5 O, was 6 O) 1.97 119 161 160 171 0.54", "Ga 46 (4 O) 2.32 -8.6 24.7 24.8 25.4 0.77", "Ga 54 (4 O) 2.52 22.0 21.3 21.4 22.3 0.78", "O 116 (InGa2) 2.68 4.30 3.62 3.26 3.82 0.85", "O 149 (Ga3) 3.16 5.88 5.30 4.99 5.43 0.37", "O 114 (InGa2) 3.24 6.07 5.56 5.24 5.69 0.47", "O 140 (In3Ga, was In2Ga) 3.40 -3.57 -2.64 -2.64 -2.65 0.24", "O 142 (InGa2) 3.42 6.27 5.83 5.53 5.97 0.22", "O 151 (InGa2) 3.46 4.45 4.49 4.20 4.68 0.53", "Ga 47 (4 O) 3.52 8.7 -8.8 -8.8 -9.1 0.67", "O 166 (InGa2) 3.60 4.58 4.36 3.95 4.60 0.43", "O 143 (InGa2) 3.71 4.96 5.14 4.79 5.33 0.50", "Ga 42 (5 O) 3.75 12.6 29.1 29.4 30.1 0.41", "O 159 (InGa2, was In2Ga2) 3.76 2.97 4.28 4.06 4.49 0.49", "O 147 (InGa2) 3.82 3.76 4.75 4.42 4.92 0.23", "In 15 (6 O, was 5 O) 3.83 -296 -221 -219 -232 0.75", "O 137 (In2Ga) 3.94 3.24 2.82 2.61 2.99 0.94"]}, "run_times": ["r²SCAN ground state, with core levels and field gradients, in VASP, 2 runs (173 to 174 atoms): 623 to 650 s each on 16 vCPUs (Intel Xeon).", "LAK ground state, with core levels and field gradients, in VASP (173 atoms): 891 s on 16 vCPUs (AMD EPYC).", "HSE06 ground state, with core levels and field gradients, in VASP (173 atoms): 2,471 s on 16 vCPUs (Intel Xeon)."]}